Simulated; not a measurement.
{"material": "P4/mcc TaTe₄(100) on P-3m1 Co₂AlSi₂(11-20)", "family": "joints between two conductors", "design": {"substrate": "Co2AlSi2", "film": "TaTe4", "fit": 1}, "method": "One abrupt interface between two stoichiometric slabs in vacuum, at 0 K, with the film strained to the substrate. Indices are on the axes of each space group's standard setting. Each crystal was relaxed beforehand in r²SCAN+rVV10 in VASP. The learned potential PET-MAD ranked its faces and endings, and with D3 chose the arrangement, and but for magnetic metals and some other magnets set the film's thinning and inner displacements and each slab's far face, which DFT holds as they are. r²SCAN+rVV10 in our DFT code (PAW, 480 eV, dipole correction) relaxed up to 6 Å on each side of the interface, and the same atoms of each slab alone, for up to three pairs of endings. The values are those of the pair with the highest work of separation less the cost of its two cuts, which is the potential's less what the bare slabs gain in DFT.", "check_against_measurements": {"summary": "The works were compared with published values for 30 pairs. The 6 pairs of solid elements, whose values rest on estimated surface energies, were 0.27 J/m² off (root mean square), but the 24 of a metal on a carbide, nitride or boride, mostly measured as liquid drops and then raised by 28% (the median by which the solid metals' calculated surface energies exceed their liquids' measured surface tensions), were 1.3 J/m² too high on average, and their differences hardly beat predicting none (1.15 against 1.26 J/m²). The work functions of 41 faces, nearly all of elements, were 0.31 eV off, and 0.11 eV too low on average. Works between other compounds, and the distance, are unchecked. About a fifth of the library was added after this comparison: most of its magnets, ordered alloys and semimetals, every crystal of over 24 atoms, and those with Pr, Nd or a noble gas.", "properties": {"work of separation": {"bar": "missed, with an error in a change of 1.18 J/m², against a bar of 0.45 and 1.44 for predicting no change", "least_change_taken_as_resolved": "1.45 J/m²"}, "contact potential": {"bar": "missed, with an error in a change of 0.41 eV, against a bar of 0.30 and 0.82 for predicting no change", "least_change_taken_as_resolved": "0.45 eV"}}}, "warnings": ["Nothing tests how far the two crystals would react in time, or whether this interface could be grown. Other faces, endings or oxygen contents can give very different values."], "substrate": {"formula": "Co2AlSi2", "space_group": "P-3m1", "lattice_lengths_A": [3.884, 3.884, 4.58], "face": "(11-20)", "cells_in_the_ending": 1, "outer_planes_before_relaxing": "Co₂AlSi₂, Co₂AlSi₂ at 1.9 Å", "on_the_relaxed_bare_face": "each element's outermost atom lies at a depth of 0.0 Å for Al, 0.2 Å for Co and 0.2 Å for Si", "bare_work_function_eV": 5.01}, "film": {"formula": "TaTe4", "space_group": "P4/mcc", "lattice_lengths_A": [6.552, 6.552, 6.866], "face": "(100)", "cells_in_the_ending": 1, "outer_planes_before_relaxing": "Te₂, Te₂ at 1.2 Å, Ta₂ at 2.1 Å", "on_the_relaxed_bare_face": "each element's outermost atom lies at a depth of 0.0 Å for Te and 2.2 Å for Ta", "note": "The lattice lengths are the unstrained crystal's, and the bare levels the strained film's.", "bare_work_function_eV": 4.83}, "fit": "2 cells of TaTe₄(100) on 3 of Co₂AlSi₂(11-20), with [010] along [1-100], in 92.4 Å² and 130 atoms; the film is strained by +2.7% and +0.1% in the plane and −0.5% along its normal", "values": {"work_of_separation_J_per_m2": 1.08, "shortest_distance_across_A": 2.5, "contact_potential_eV": -0.18}, "standard_errors": {}, "definitions": {"work_of_separation_J_per_m2": "The energy to part the interface into two relaxed slabs, with the film still strained.", "shortest_distance_across_A": "The shortest distance between an atom of the substrate and one of the film.", "contact_potential_eV": "The film's work function less the substrate's, on the bare faces that join."}, "search": ["the learned potential PET-MAD, with D3's dispersion, relaxed 32 placings, and has a work of separation of 1.09 J/m² for this one", "Co₂AlSi₂ ends, before relaxing and in one cell of its face, in Co₂AlSi₂, Co₂AlSi₂ at 1.9 Å", "TaTe₄ ends, before relaxing and in one cell of its face, in Te₂, Te₂ at 1.2 Å, Ta₂ at 2.1 Å"], "other_endings": [], "bonding": "shortest distance across 2.50 Å (Te–Co, the film's atom first); contacts within 1.17 times their covalent radii and 0.7 Å of both atoms' shortest: Te–Co 5.4 per nm² at 2.50–2.71 Å, Te–Si 2.2 per nm² at 2.67–2.84 Å, Te–Al 2.2 per nm² at 2.74–2.84 Å", "structure": {"cell_A": [[0.0, 6.727, 0.0], [-13.741, 0.0, 0.0], [0.0, 0.0, 35.84]], "symbols": "Co Co Al Si Si Co Co Al Si Si Co Co Al Si Si Co Co Al Si Si Co Co Al Si Si Co Co Al Si Si Co Co Al Si Si Co Co Al Si Si Co Co Al Si Si Co Co Al Si Si Co Co Al Si Si Co Co Al Si Si Co Co Al Si Si Co Co Al Si Si Co Co Al Si Si Co Co Al Si Si Co Co Al Si Si Co Co Al Si Si Te Te Te Te Ta Ta Te Te Te Te Te Te Te Te Ta Ta Te Te Te Te Te Te Te Te Ta Ta Te Te Te Te Te Te Te Te Ta Ta Te Te Te Te", "substrate_atoms": 90, "positions_from_the_learned_potential_A": [[-5.28, 1.11, 6.7], [-8.46, 5.63, 6.7], [-9.15, 3.36, 6.5], [-7.55, 1.06, 6.71], [-6.19, 5.67, 6.71], [-5.33, 4.46, 8.6], [-8.41, 2.26, 8.61], [-9.16, 0.0, 8.61], [-7.58, 4.48, 8.54], [-6.16, 2.25, 8.54], [-5.32, 1.12, 10.54], [-8.42, 5.61, 10.54], [-9.16, 3.36, 10.53], [-7.57, 1.13, 10.52], [-6.17, 5.59, 10.52], [-5.33, 4.49, 12.49], [-8.41, 2.23, 12.48], [-9.14, 6.72, 12.47], [-7.57, 4.48, 12.48], [-6.17, 2.23, 12.49], [-5.32, 1.12, 14.46], [-8.4, 5.6, 14.46], [-9.2, 3.34, 14.39], [-7.58, 1.12, 14.47], [-6.15, 5.63, 14.44], [-5.21, 4.51, 16.46], [-8.45, 2.25, 16.33], [-9.14, 6.7, 16.59], [-7.58, 4.37, 16.21], [-6.19, 2.28, 16.26], [-0.7, 1.11, 6.7], [-3.88, 5.63, 6.7], [-4.57, 3.36, 6.5], [-2.96, 1.06, 6.71], [-1.61, 5.67, 6.71], [-0.75, 4.46, 8.6], [-3.83, 2.26, 8.61], [-4.58, 0.0, 8.61], [-3.0, 4.48, 8.54], [-1.58, 2.25, 8.54], [-0.74, 1.12, 10.54], [-3.84, 5.61, 10.54], [-4.58, 3.36, 10.53], [-2.99, 1.13, 10.52], [-1.59, 5.59, 10.52], [-0.75, 4.49, 12.45], [-3.85, 2.25, 12.48], [-4.58, 0.01, 12.48], [-3.0, 4.49, 12.48], [-1.6, 2.24, 12.45], [-0.77, 1.1, 14.38], [-3.85, 5.65, 14.46], [-4.6, 3.38, 14.42], [-3.01, 1.14, 14.44], [-1.57, 5.64, 14.38], [-0.68, 4.49, 16.29], [-3.87, 2.28, 16.37], [-4.46, 0.06, 16.59], [-2.9, 4.47, 16.14], [-1.59, 2.3, 16.22], [-9.86, 1.11, 6.7], [-13.04, 5.63, 6.7], [-13.73, 3.36, 6.5], [-12.13, 1.06, 6.71], [-10.77, 5.67, 6.71], [-9.91, 4.46, 8.6], [-12.99, 2.26, 8.61], [-0.0, 0.0, 8.61], [-12.16, 4.48, 8.54], [-10.74, 2.25, 8.54], [-9.9, 1.12, 10.54], [-13.0, 5.61, 10.54], [-0.0, 3.36, 10.53], [-12.15, 1.13, 10.52], [-10.75, 5.59, 10.52], [-9.89, 4.48, 12.47], [-12.99, 2.24, 12.46], [-13.74, 0.0, 12.45], [-12.14, 4.49, 12.46], [-10.75, 2.22, 12.47], [-9.9, 1.07, 14.42], [-13.0, 5.62, 14.38], [-0.03, 3.36, 14.35], [-12.16, 1.12, 14.4], [-10.73, 5.62, 14.41], [-9.91, 4.48, 16.32], [-13.03, 2.25, 16.26], [-13.69, 0.06, 16.41], [-12.12, 4.38, 16.08], [-10.79, 2.2, 16.23], [-7.25, 3.86, 29.33], [-3.81, 5.05, 29.34], [-7.25, 6.57, 28.22], [-3.82, 2.36, 28.23], [-2.1, 4.46, 27.13], [-5.53, 4.46, 27.13], [-7.25, 2.28, 26.28], [-3.81, 6.64, 26.28], [-7.25, 5.48, 25.04], [-3.82, 3.43, 25.04], [-7.17, 3.48, 22.93], [-3.79, 5.4, 22.89], [-7.23, 6.61, 21.61], [-3.79, 2.38, 21.64], [-2.04, 4.45, 20.76], [-5.56, 4.54, 20.74], [-7.35, 2.64, 19.74], [-3.67, 6.58, 19.82], [-6.58, 5.85, 18.19], [-3.92, 3.49, 18.59], [-0.38, 3.86, 29.33], [-10.68, 5.05, 29.34], [-0.38, 6.57, 28.22], [-10.69, 2.36, 28.23], [-8.97, 4.46, 27.13], [-12.4, 4.46, 27.13], [-0.38, 2.28, 26.28], [-10.69, 6.64, 26.28], [-0.38, 5.48, 25.04], [-10.69, 3.43, 25.04], [-0.35, 3.52, 22.87], [-10.72, 5.45, 23.02], [-0.32, 6.62, 21.69], [-10.68, 2.34, 21.73], [-9.01, 4.54, 20.99], [-12.32, 4.51, 20.77], [-0.25, 2.34, 19.75], [-10.56, 6.68, 19.82], [-0.37, 5.26, 18.62], [-10.43, 3.84, 18.67]], "relaxed_positions_A": [[-5.28, 1.11, 6.7], [-8.46, 5.63, 6.7], [-9.15, 3.36, 6.5], [-7.55, 1.06, 6.71], [-6.19, 5.67, 6.71], [-5.33, 4.46, 8.6], [-8.41, 2.26, 8.61], [-9.16, 0.0, 8.61], [-7.58, 4.48, 8.54], [-6.16, 2.25, 8.54], [-5.32, 1.12, 10.54], [-8.42, 5.61, 10.54], [-9.16, 3.36, 10.53], [-7.57, 1.13, 10.52], [-6.17, 5.59, 10.52], [-5.32, 4.5, 12.49], [-8.42, 2.23, 12.48], [-9.14, 6.72, 12.48], [-7.56, 4.49, 12.48], [-6.18, 2.24, 12.48], [-5.32, 1.12, 14.46], [-8.41, 5.6, 14.46], [-9.2, 3.35, 14.41], [-7.58, 1.12, 14.46], [-6.16, 5.62, 14.43], [-5.23, 4.5, 16.48], [-8.46, 2.27, 16.37], [-9.12, 6.7, 16.55], [-7.58, 4.39, 16.22], [-6.2, 2.27, 16.28], [-0.7, 1.11, 6.7], [-3.88, 5.63, 6.7], [-4.57, 3.36, 6.5], [-2.96, 1.06, 6.71], [-1.61, 5.67, 6.71], [-0.75, 4.46, 8.6], [-3.83, 2.26, 8.61], [-4.58, 0.0, 8.61], [-3.0, 4.48, 8.54], [-1.58, 2.25, 8.54], [-0.74, 1.12, 10.54], [-3.84, 5.61, 10.54], [-4.58, 3.36, 10.53], [-2.99, 1.13, 10.52], [-1.59, 5.59, 10.52], [-0.75, 4.49, 12.45], [-3.85, 2.25, 12.49], [-4.59, 0.01, 12.48], [-2.99, 4.5, 12.48], [-1.61, 2.24, 12.45], [-0.76, 1.11, 14.4], [-3.85, 5.65, 14.45], [-4.6, 3.39, 14.44], [-3.01, 1.15, 14.43], [-1.58, 5.64, 14.39], [-0.68, 4.48, 16.31], [-3.87, 2.29, 16.41], [-4.5, 0.06, 16.55], [-2.91, 4.49, 16.16], [-1.6, 2.31, 16.23], [-9.86, 1.11, 6.7], [-13.04, 5.63, 6.7], [-13.73, 3.36, 6.5], [-12.13, 1.06, 6.71], [-10.77, 5.67, 6.71], [-9.91, 4.46, 8.6], [-12.99, 2.26, 8.61], [-0.0, 0.0, 8.61], [-12.16, 4.48, 8.54], [-10.74, 2.25, 8.54], [-9.9, 1.12, 10.54], [-13.0, 5.61, 10.54], [-0.0, 3.36, 10.53], [-12.15, 1.13, 10.52], [-10.75, 5.59, 10.52], [-9.89, 4.49, 12.48], [-13.0, 2.24, 12.47], [-13.74, 0.0, 12.45], [-12.14, 4.49, 12.46], [-10.75, 2.23, 12.47], [-9.89, 1.08, 14.43], [-13.01, 5.63, 14.39], [-0.03, 3.36, 14.36], [-12.16, 1.12, 14.4], [-10.74, 5.62, 14.41], [-9.93, 4.48, 16.33], [-13.03, 2.26, 16.31], [-13.7, 0.05, 16.41], [-12.13, 4.39, 16.09], [-10.79, 2.2, 16.23], [-7.24, 3.82, 29.46], [-3.8, 5.01, 29.47], [-7.24, 6.53, 28.36], [-3.8, 2.32, 28.36], [-2.08, 4.42, 27.27], [-5.52, 4.42, 27.27], [-7.24, 2.24, 26.42], [-3.8, 6.6, 26.42], [-7.24, 5.44, 25.17], [-3.81, 3.39, 25.18], [-7.19, 3.49, 23.01], [-3.76, 5.32, 22.97], [-7.25, 6.54, 21.68], [-3.76, 2.39, 21.71], [-1.94, 4.43, 20.83], [-5.54, 4.5, 20.82], [-7.32, 2.58, 19.85], [-3.68, 6.56, 19.99], [-6.57, 5.82, 18.24], [-3.91, 3.5, 18.63], [-0.37, 3.82, 29.46], [-10.67, 5.01, 29.47], [-0.37, 6.53, 28.36], [-10.67, 2.32, 28.36], [-8.95, 4.42, 27.27], [-12.39, 4.42, 27.27], [-0.36, 2.24, 26.42], [-10.67, 6.6, 26.42], [-0.37, 5.44, 25.17], [-10.68, 3.39, 25.18], [-0.32, 3.52, 22.96], [-10.72, 5.38, 23.09], [-0.29, 6.61, 21.76], [-10.71, 2.3, 21.81], [-9.06, 4.48, 21.04], [-12.36, 4.47, 20.81], [-0.26, 2.28, 19.84], [-10.59, 6.64, 19.92], [-0.35, 5.27, 18.66], [-10.43, 3.78, 18.7]], "largest_force_eV_per_A": 0.057}, "run_times": ["structure search with the learned potential PET-MAD and D3 (130 atoms): 215 s on 16 vCPUs (Intel Xeon).", "r²SCAN+rVV10 relaxation of a slab in our DFT code, 3 runs (40 to 130 atoms): 67 to 349 s each on 16 vCPUs (AMD EPYC).", "r²SCAN+rVV10 single point of a slab in our DFT code, 3 runs (40 to 130 atoms): 39 to 222 s each on 16 vCPUs (AMD EPYC, Intel Xeon)."]}